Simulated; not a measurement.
{"formula": "Tl2Cr2GeS6", "space_group": "C2/m", "property": "electric field gradients and quadrupole couplings", "method": {"name": "r²SCAN", "program": "dft", "known_error": "In our tests on 74 crystals, none a known magnet or with a U, 83 quadrupole couplings lay typically 10% from the measured ones, but small ones can be far off, and in four salts with nearly degenerate d orbitals Fe's Mössbauer splittings were mostly 1.6 to 3 times too large."}, "notes": ["The gradients are for atoms at rest. Vzz is the tensor's principal value of largest size. A coupling is the size of eQVzz/h, for the isotope's tabulated quadrupole moment Q (Stone, IAEA, INDC(NDS)-0833, 2021). A site's number counts its element's sites in the structure's order.", "Spin–orbit coupling is left out, which can move the gradients at and beside Tl. In our tests it moved some heavy elements' by next to nothing, and Bi's in Bi₂Se₃ by over half.", "We haven't compared a gradient at Tl with measurement, so the known error doesn't cover it.", "The gradients are those of the magnetic state, whose order, uneven filling of the orbitals or slight distortion can give a site a gradient or an asymmetry that the structure's symmetry forbids. Where it makes a site's atoms differ, the largest is given. An NQR line leaves out the hyperfine field of that order, which would split it.", "The remaining notes are on the crystal's structure and ground state.", "r²SCAN can choose the wrong magnetic order, or give one to a crystal that really has none."], "caution": "Some of these results are doubtful; see the notes after them.", "values": {"sites": {"Tl": {"Vzz_1e21_V_per_m2": -11.7, "asymmetry": 0.05}, "Cr": {"Vzz_1e21_V_per_m2": 0.52, "asymmetry": 0.85, "isotope": "53Cr", "quadrupole_coupling_size_MHz": 1.9, "highest_NQR_line_MHz": 1.06}, "Ge": {"Vzz_1e21_V_per_m2": -0.89, "asymmetry": 0.97, "isotope": "73Ge", "quadrupole_coupling_size_MHz": 4.24, "highest_NQR_line_MHz": 0.649}, "S1": {"Vzz_1e21_V_per_m2": 5.59, "asymmetry": 0.19, "Vzz_axis": "towards a neighbouring Ge", "isotope": "33S", "quadrupole_coupling_size_MHz": 9.38, "highest_NQR_line_MHz": 4.72}, "S2": {"Vzz_1e21_V_per_m2": 6.03, "asymmetry": 0.37, "Vzz_axis": "towards a neighbouring Ge", "isotope": "33S", "quadrupole_coupling_size_MHz": 10.1, "highest_NQR_line_MHz": 5.17}}}, "structure": {"cell": {"a": 6.094, "b": 10.608, "c": 7.811, "beta": 105.27}, "sites": [["Tl", "4g", 0, 0.1663, 0], ["Cr", "4h", 0, 0.3316, 0.5], ["Ge", "2c", 0, 0, 0.5], ["S", "4i", 0.2761, 0, 0.3284], ["S", "8j", 0.2256, 0.1655, 0.6741]], "relaxed_in": "r²SCAN", "starting_structure": "a calculated one from the Alexandria database"}, "ground_state": {"method": "r²SCAN", "program": "dft", "energy_above_hull_meV_per_atom": 40, "magnetic_order": "antiferromagnetic"}, "notes_on_the_results": {"notes": ["By Löwdin's projections, S1's p orbital along the axis of Vzz holds 1.43 electrons, and the two across it 1.60 each on average; S2's p orbital along the axis of Vzz holds 1.42 electrons, and the two across it 1.60 each on average. These counts move charge from anions to cations, so they compare only between sites with like neighbours, and to about 0.03 electron. In our tests an imbalance of under 0.2 electron followed the gradient poorly.", "Where the asymmetry is near 1, Vzz's sign and axis say little.", "The remaining notes are on the crystal's structure and ground state.", "In its magnetic order, a distortion strains the crystal by up to 0.3% and shifts atoms by up to 0.01 Å, which is averaged out in the structure that is given.", "Without a U, the gap in r²SCAN of a compound with moments on an open d shell can be several times too narrow."]}, "run_times": {"this_property": ["r²SCAN single point with electric field gradients (22 atoms, 90 k-points, spin-polarised): 60 s on 16 vCPUs (Intel Xeon).", "r²SCAN single point (22 atoms, 90 k-points, spin-polarised): 53 s on 16 vCPUs (AMD EPYC).", "Together these used 30 vCPU-minutes."]}}